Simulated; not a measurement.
{"formula": "C", "space_group": "Fd-3m", "property": "a dopant's or impurity's charge states, levels and formation energy", "of": {"defect": "interstitial Al"}, "series": ["Guests between the atoms in C (Fd-3m)", "Al between the atoms in different crystals"], "results": {"r²SCAN": {"method": {"name": "r²SCAN supercell at one k-point, searched from several starting structures in PBEsol, with more supplied afterwards, corrected for its size, and set against HSE06's band edges, with the energies of the states that are stable or nearly so from a larger supercell of 280 atoms", "program": "VASP 6.6.1 for the supercells and the alignment of the band edges, and our DFT code for the host's permittivities, gap in HSE06 and competing phases, with our own scripts for the search, the relaxations and the size correction", "known_error": "As it's run here, against 10 measured levels of interstitials (all in Si or Ge), this method was 0.08 eV off on average, or 7% of the gap (18% at worst), where guessing mid-gap is 27% off. Any that it didn't find in the gap (2) count as at its edge. That passed our mark. The tests of the method as it's run here weren't blind: the calculation, and our rules for which values count, were refined after results on those cases had been seen, though nothing was fitted to them. Formation energies were checked only for 8 interstitial 3d metals in Si, and were 0.43 eV (16%) from measured ones on average, and mostly too low.", "formation_energies": "They are VASP's, all lowered by 0.01 eV, which is our DFT code's difference from it on single points at a charge of −1, each with its own elements. That is because VASP's PAW files here are lighter."}, "values": {"host_band_gap_in_HSE06_eV": 5.3, "stable_charges": null, "transition_levels": [{"charges": "+3/+2", "above_valence_band_eV": 0.67, "below_conduction_band_eV": 4.63}, {"charges": "+2/+1", "above_valence_band_eV": null, "below_conduction_band_eV": null}, {"charges": "+1/0", "above_valence_band_eV": null, "below_conduction_band_eV": null}, {"charges": "0/-1", "above_valence_band_eV": 2.45, "below_conduction_band_eV": 2.85}, {"charges": "-1/-2", "above_valence_band_eV": 4.09, "below_conduction_band_eV": 1.21}], "formation_energy_with_fermi_level_at_valence_band_top_eV": {"+3": 13.73, "+2": 14.39, "+1": null, "0": 17.12, "-1": 19.57, "-2": 23.66}, "formation_energy_with_fermi_level_in_mid_gap_eV": 16.92, "growth_for_these_energies": {"favours_the_defect": "most", "chemical_potentials_from_elements_at_0_K_eV": {"Al": -0.47}, "in_equilibrium_with": ["solid Al₄C₃ from the Materials Project"]}, "unpaired_electrons": {"+3": 0, "+2": 1, "+1": 0, "0": 1, "-1": 2, "-2": 1}, "capture_of_a_carrier": {"charge_before": 0, "captures": "electron", "zero_phonon_line_eV": 2.85, "relaxation_energy_eV": 1.2, "mean_phonon_energy_meV": 94, "huang_rhys_factor": 12.8, "classical_barrier_to_nonradiative_capture_eV": 0.57, "emission_peak_if_radiative_eV": 1.65, "emission_width_at_300_K_eV": 0.81}}, "bader_charges": {"method": "Bader's partition of r²SCAN's density in our DFT code, on VASP's structures and spins, in units of e. They are usually much smaller than formal charges.", "by_the_cell's_charge": {"+3": {"guest": 2.53, "nearest_neighbours": [{"element": "C", "count": 10, "mean_charge": -0.3, "in_the_perfect_crystal": 0.0}]}, "+2": {"guest": 2.52, "nearest_neighbours": [{"element": "C", "count": 9, "mean_charge": -0.32, "in_the_perfect_crystal": 0.0}]}, "0": {"guest": 2.42, "nearest_neighbours": [{"element": "C", "count": 4, "mean_charge": -0.58, "in_the_perfect_crystal": 0.0}]}, "−1": {"guest": 2.42, "nearest_neighbours": [{"element": "C", "count": 4, "mean_charge": -0.57, "in_the_perfect_crystal": 0.0}]}, "−2": {"guest": 2.43, "nearest_neighbours": [{"element": "C", "count": 5, "mean_charge": -0.49, "in_the_perfect_crystal": 0.0}]}}}, "second_code": {"method": "Our DFT code repeated the stable states in r²SCAN as single points on VASP's structures and spins, with its own PAW files and its own energies of the elements. It then searched each for a lower electronic state, with the spin free and the atoms held. The structures, the band edges, any change in a larger supercell and any hydrogen-like estimate are taken from the first calculation, so those aren't checked.", "levels_above_valence_band": {"(+3/+2)": {"VASP_eV": 0.67, "dft_eV": 0.69, "difference_as_percent_of_the_gap": 0.5}, "(0/−1)": {"VASP_eV": 2.45, "dft_eV": 2.48, "difference_as_percent_of_the_gap": 0.6}, "(−1/−2)": {"VASP_eV": 4.09, "dft_eV": 4.08, "difference_as_percent_of_the_gap": -0.1}}, "formation_energy_from_the_elements_in_mid_gap": {"VASP_eV": 16.46, "dft_eV": 16.45, "difference_as_percent": 0.0}, "search_by_charge": {"+3": "It found no state more than 0.05 eV lower.", "+2": "It found no state more than 0.05 eV lower.", "0": "It found no state more than 0.05 eV lower.", "−1": "It found no state more than 0.05 eV lower.", "−2": "It found no state more than 0.05 eV lower."}}, "g0w0": {"method": "Our DFT code ran G₀W₀ from r²SCAN, without spin–orbit coupling, on the host's own cell, with a k-mesh of 6×6×6, and on the defect's closed shells, with the supercell's 128 sites and one k-point. A closed shell's quasiparticle gives the level with the atoms held, and our own code corrects that for the cell's size, taking its charge as a point. VASP's energy of the relaxation that follows is added where an electron leaves, and subtracted where one arrives. A level that takes several electrons at once is the mean of its steps. These levels weren't converged in the cell's size or checked against measurements, and a d or f level can depend strongly on the functional from which G₀W₀ starts.", "host's_gap_eV": 5.78, "levels": {"(+3/+2)": {"r²SCAN's_level_as_percent_of_HSE06's_gap": 13, "G₀W₀'s_level_above_its_valence_band_eV": 1.05, "as_percent_of_its_gap": 18, "steps": [{"from_charge": 3, "to_charge": 2, "G₀W₀'s_level_with_the_atoms_held_eV": 2.81, "r²SCAN's_relaxation_energy_eV": 1.67, "change_in_a_larger_supercell_eV": -0.1}]}}}}, "HSE06": {"method": {"name": "HSE06 supercell at one k-point, with the atoms relaxed from where r²SCAN left them after a search in PBEsol, and from the structures that were supplied afterwards, and corrected for its size, with r²SCAN's changes of energy in a larger supercell of 280 atoms", "program": "Our DFT code, after the semilocal runs in VASP 6.6.1, with our own scripts for the search, the relaxations and the size correction", "known_error": "As it's run here, against 9 measured levels of interstitials (all in Si or Ge), this method was 0.13 eV off on average, or 12% of the gap (28% at worst), where guessing mid-gap is 26% off. Any that it didn't find in the gap (2) count as at its edge. That missed our pass mark, since it lacked over a fifth of the levels. It gave no value for 1 more. The tests of the method as it's run here weren't blind: the calculation, and our rules for which values count, were refined after results on those cases had been seen, though nothing was fitted to them."}, "values": {"host_band_gap_eV": 5.3, "stable_charges": null, "transition_levels": [{"charges": "+3/+2", "above_valence_band_eV": 0.63, "below_conduction_band_eV": 4.66}, {"charges": "+2/0", "above_valence_band_eV": null, "below_conduction_band_eV": null}, {"charges": "0/-1", "above_valence_band_eV": 2.47, "below_conduction_band_eV": 2.83}, {"charges": "-1/-2", "above_valence_band_eV": 3.97, "below_conduction_band_eV": 1.32}], "capture_of_a_carrier": {"charge_before": 0, "captures": "electron", "zero_phonon_line_eV": 2.83, "relaxation_energy_eV": 1.28, "mean_phonon_energy_meV": 94, "huang_rhys_factor": 13.6, "classical_barrier_to_nonradiative_capture_eV": 0.47, "emission_peak_if_radiative_eV": 1.55, "emission_width_at_300_K_eV": 0.84}}, "second_code": {"method": "For a random sample, VASP repeated this study in HSE06 with its own PAW files, from the same structures of r²SCAN's and those that were supplied, which it relaxed. It shares the host's gap, the step from the supercell's k-point to the valence-band top, the permittivity and r²SCAN's changes in a larger supercell. It tried only the spins that those structures had, and made no search for a lower state.", "levels_above_valence_band": {"(+3/+2)": {"dft_eV": 0.63, "VASP_eV": 0.63, "difference_as_percent_of_the_gap": -0.1}, "(0/−1)": {"dft_eV": 2.47, "VASP_eV": 2.47, "difference_as_percent_of_the_gap": 0.0}, "(−1/−2)": {"dft_eV": 3.97, "VASP_eV": 3.99, "difference_as_percent_of_the_gap": 0.2}}}}, "DD-RSH-CAM": {"method": {"name": "DD-RSH-CAM supercell at one k-point, with the atoms relaxed from where r²SCAN left them after a search in PBEsol, and from the structures that were supplied afterwards, and corrected for its size, with r²SCAN's changes of energy in a larger supercell of 280 atoms", "program": "Our DFT code, after the semilocal runs in VASP 6.6.1, with our own scripts for the search, the relaxations and the size correction", "known_error": "As it's run here, against 9 measured levels of interstitials (all in Si or Ge), this method was 0.23 eV off on average, or 20% of the gap (54% at worst), and mostly too high, where guessing mid-gap is 26% off. Any that it didn't find in the gap (2) count as at its edge. That missed our pass mark, since it lacked over a fifth of the levels. It gave no value for 1 more. The tests of the method as it's run here weren't blind: the calculation, and our rules for which values count, were refined after results on those cases had been seen, though nothing was fitted to them."}, "values": {"host_band_gap_eV": 5.56, "stable_charges": null, "transition_levels": [{"charges": "+3/+2", "above_valence_band_eV": 0.85, "below_conduction_band_eV": 4.7}, {"charges": "+2/0", "above_valence_band_eV": null, "below_conduction_band_eV": null}, {"charges": "0/-1", "above_valence_band_eV": 2.62, "below_conduction_band_eV": 2.94}, {"charges": "-1/-2", "above_valence_band_eV": 4.14, "below_conduction_band_eV": 1.41}], "capture_of_a_carrier": {"charge_before": 0, "captures": "electron", "zero_phonon_line_eV": 2.94, "relaxation_energy_eV": 1.28, "mean_phonon_energy_meV": 95, "huang_rhys_factor": 13.5, "classical_barrier_to_nonradiative_capture_eV": 0.54, "emission_peak_if_radiative_eV": 1.66, "emission_width_at_300_K_eV": 0.84}}, "second_code": {"method": "For a random sample, VASP repeated this study in DD-RSH-CAM with its own PAW files, from the same structures of r²SCAN's and those that were supplied, which it relaxed. It shares the host's gap, the step from the supercell's k-point to the valence-band top, the permittivity and r²SCAN's changes in a larger supercell. It tried only the spins that those structures had, and made no search for a lower state.", "levels_above_valence_band": {"(+3/+2)": {"dft_eV": 0.85, "VASP_eV": 0.81, "difference_as_percent_of_the_gap": -0.8}, "(0/−1)": {"dft_eV": 2.62, "VASP_eV": 2.58, "difference_as_percent_of_the_gap": -0.6}, "(−1/−2)": {"dft_eV": 4.14, "VASP_eV": 4.19, "difference_as_percent_of_the_gap": 0.8}}}}}, "agreement": "This defect has no settled list of stable charges in r²SCAN, HSE06 or DD-RSH-CAM, so the functionals aren't compared on those, or on whether it has donor or acceptor levels. Of the levels that can be compared, (+3/+2) differs most: r²SCAN, HSE06 and DD-RSH-CAM put it 13%, 12% and 15% of the way up their gaps, and differ by 3% of the gap. Levels that aren't settled in r²SCAN, HSE06 and DD-RSH-CAM are left out of this comparison, and may differ more. These results aren't independent: they share the structures that were supplied, the hybrids otherwise start from r²SCAN's structures and spins, or from each other's, and try no other charge, and r²SCAN takes HSE06's band edges.", "formation_energy_from_the_elements_in_mid_gap": {"about": "The guest comes from its element at 0 K, and any atom that it replaces returns to its own, so no compound limits their chemical potentials. The Fermi level is in the middle of HSE06's gap, and each method has its own lowest charge there. The elements have r²SCAN's structures and magnetic orders in each method, but for weak moments and moves worth under 0.05 eV, and any change that r²SCAN found in a larger supercell is added in each. Unless it's noted otherwise, the r²SCAN and rev-vdW-DF2 values are VASP's, shifted by our DFT code's difference from it on single points in r²SCAN. The HSE06 value comes from the same code and supercells as its levels, with no dispersion forces. The rev-vdW-DF2 value comes from single points in VASP on r²SCAN's structures and spins, at each charge within 0.5 eV of the lowest in r²SCAN. HSE06's and rev-vdW-DF2's formation energies haven't been checked against measurements.", "r²SCAN": {"program": "VASP, shifted towards our DFT code", "charge": -1, "energy_eV": 16.45}, "HSE06": {"no_value": "It isn't settled in this method."}, "rev-vdW-DF2": {"program": "VASP, shifted towards our DFT code", "charge": -1, "energy_eV": 16.48}, "agreement": {"on_the_sign": "they agree", "spread_eV": 0.03, "spread_as_percent_of_the_mean_size": 0}}, "explaining_quantities": {"about": "These are for the first supercell, and the charges that came out stable, except those whose energy is only an estimate. Each functional relaxes from the last one's structure, and stops once it's predicted to gain under 8 meV more (16 in r²SCAN, after its first step), so distances may be a few hundredths of an Å off its own minimum, or still the last one's. One k-point can split bonds that should be equal, by as much as 6% for a soft centre in a narrow gap, and so a splitting of that size doesn't show a real distortion. A guest's move off its site may be false too. Orbitals are Kohn–Sham ones at the supercell's one k-point, which misses the band edges, and count from that functional's own valence-band top with no correction for the cell's charge, so they aren't transition levels. The nearest atoms needn't all be bonded.", "host_band_edges_on_r²SCAN's_structure_with_the_mean_potentials_aligned": {"r²SCAN": {"valence_band_top_eV": 0.0, "conduction_band_bottom_eV": 4.33}, "HSE06": {"valence_band_top_eV": -0.6, "conduction_band_bottom_eV": 4.7}}, "host_static_permittivity_in_r²SCAN_principal_values": [5.8, 5.8, 5.8], "r²SCAN": {"moments_and_shares": "within VASP's atomic spheres", "by_charge": {"+3": {"is_settled": false, "no_atom_moved_in_this_functional": true, "nearest_atoms_Å": {"C": [1.72, 1.72, 1.72, 1.72, 1.91, 1.91, 1.91, 1.91, 1.92, 1.92]}, "largest_move_of_a_host_atom_Å": 0.19, "the_cell's_moment_μB": 0, "highest_filled_orbital": {"eV": -0.54, "percent_on_the_guest": 0}, "lowest_empty_orbital": {"eV": 3.3, "percent_on_the_guest": 0}}, "+2": {"is_settled": false, "nearest_atoms_Å": {"C": [1.69, 1.73, 1.78, 1.79, 1.79, 1.92, 1.92, 1.94, 1.94, 2.08]}, "largest_move_of_a_host_atom_Å": 0.4, "the_cell's_moment_μB": 1, "moment_on_the_guest_μB": 0.0, "highest_filled_orbital": {"eV": 0.91, "percent_on_the_guest": 2}, "lowest_empty_orbital": {"eV": 2.42, "percent_on_the_guest": 2}}, "0": {"is_settled": false, "nearest_atoms_Å": {"C": [1.76, 1.76, 1.78, 1.87, 2.16]}, "largest_move_of_a_host_atom_Å": 2.25, "the_cell's_moment_μB": 1, "moment_on_the_guest_μB": 0.0, "highest_filled_orbital": {"eV": 0.81, "percent_on_the_guest": 0}, "lowest_empty_orbital": {"eV": 2.57, "percent_on_the_guest": 3}}, "-1": {"is_settled": false, "nearest_atoms_Å": {"C": [1.77, 1.77, 1.8, 1.81]}, "largest_move_of_a_host_atom_Å": 1.9, "the_cell's_moment_μB": 2, "moment_on_the_guest_μB": 0.0, "highest_filled_orbital": {"eV": 1.4, "percent_on_the_guest": 0}, "lowest_empty_orbital": {"eV": 3.17, "percent_on_the_guest": 1}}, "-2": {"is_settled": false, "no_atom_moved_in_this_functional": true, "nearest_atoms_Å": {"C": [1.78, 1.79, 1.79, 1.89, 2.01]}, "largest_move_of_a_host_atom_Å": 1.95, "the_cell's_moment_μB": 1, "moment_on_the_guest_μB": 0.0, "highest_filled_orbital": {"eV": 2.53, "percent_on_the_guest": 2}, "lowest_empty_orbital": {"eV": 4.33, "percent_on_the_guest": 0}}}}, "HSE06": {"moments_and_shares": "Hirshfeld's and Voronoi's, in our DFT code", "by_charge": {"+3": {"is_settled": false, "nearest_atoms_Å": {"C": [1.72, 1.72, 1.72, 1.72, 1.91, 1.91, 1.91, 1.91, 1.91, 1.92]}, "largest_move_of_a_host_atom_Å": 0.18, "the_cell's_moment_μB": 0, "highest_filled_orbital": {"eV": -0.56, "percent_on_the_guest": 0}, "lowest_empty_orbital": {"eV": 4.32, "percent_on_the_guest": 3}}, "+2": {"is_settled": false, "nearest_atoms_Å": {"C": [1.7, 1.73, 1.79, 1.79, 1.79, 1.92, 1.92, 1.94, 1.94, 2.08]}, "largest_move_of_a_host_atom_Å": 0.42, "the_cell's_moment_μB": 1, "moment_on_the_guest_μB": 0.06, "highest_filled_orbital": {"eV": 0.92, "percent_on_the_guest": 4}, "lowest_empty_orbital": {"eV": 3.16, "percent_on_the_guest": 4}}, "0": {"is_settled": false, "nearest_atoms_Å": {"C": [1.77, 1.77, 1.78, 1.89, 2.18]}, "largest_move_of_a_host_atom_Å": 2.25, "the_cell's_moment_μB": 1, "moment_on_the_guest_μB": 0.01, "highest_filled_orbital": {"eV": 0.89, "percent_on_the_guest": 0}, "lowest_empty_orbital": {"eV": 3.66, "percent_on_the_guest": 7}}, "-1": {"is_settled": false, "nearest_atoms_Å": {"C": [1.78, 1.78, 1.8, 1.82]}, "largest_move_of_a_host_atom_Å": 1.91, "the_cell's_moment_μB": 2, "moment_on_the_guest_μB": 0.06, "highest_filled_orbital": {"eV": 1.49, "percent_on_the_guest": 0}, "lowest_empty_orbital": {"eV": 3.89, "percent_on_the_guest": 5}}, "-2": {"is_settled": false, "nearest_atoms_Å": {"C": [1.79, 1.79, 1.79, 1.9, 2.02]}, "largest_move_of_a_host_atom_Å": 1.96, "the_cell's_moment_μB": 1, "moment_on_the_guest_μB": 0.01, "highest_filled_orbital": {"eV": 2.62, "percent_on_the_guest": 7}, "lowest_empty_orbital": {"eV": 5.12, "percent_on_the_guest": 0}}}}, "DD-RSH-CAM": {"moments_and_shares": "Hirshfeld's and Voronoi's, in our DFT code", "by_charge": {"+3": {"is_settled": false, "nearest_atoms_Å": {"C": [1.71, 1.72, 1.72, 1.72, 1.91, 1.91, 1.91, 1.91, 1.91, 1.92]}, "largest_move_of_a_host_atom_Å": 0.18, "the_cell's_moment_μB": 0, "highest_filled_orbital": {"eV": -0.58, "percent_on_the_guest": 0}, "lowest_empty_orbital": {"eV": 4.68, "percent_on_the_guest": 3}}, "+2": {"is_settled": false, "nearest_atoms_Å": {"C": [1.7, 1.73, 1.78, 1.79, 1.79, 1.92, 1.92, 1.94, 1.94, 2.08]}, "largest_move_of_a_host_atom_Å": 0.42, "the_cell's_moment_μB": 1, "moment_on_the_guest_μB": 0.06, "highest_filled_orbital": {"eV": 0.92, "percent_on_the_guest": 4}, "lowest_empty_orbital": {"eV": 3.59, "percent_on_the_guest": 4}}, "0": {"is_settled": false, "nearest_atoms_Å": {"C": [1.77, 1.77, 1.78, 1.89, 2.18]}, "largest_move_of_a_host_atom_Å": 2.25, "the_cell's_moment_μB": 1, "moment_on_the_guest_μB": 0.01, "highest_filled_orbital": {"eV": 0.86, "percent_on_the_guest": 0}, "lowest_empty_orbital": {"eV": 4.01, "percent_on_the_guest": 7}}, "-1": {"is_settled": false, "nearest_atoms_Å": {"C": [1.78, 1.78, 1.8, 1.82]}, "largest_move_of_a_host_atom_Å": 1.91, "the_cell's_moment_μB": 2, "moment_on_the_guest_μB": 0.06, "highest_filled_orbital": {"eV": 1.44, "percent_on_the_guest": 0}, "lowest_empty_orbital": {"eV": 4.26, "percent_on_the_guest": 5}}, "-2": {"is_settled": false, "nearest_atoms_Å": {"C": [1.79, 1.79, 1.79, 1.89, 2.02]}, "largest_move_of_a_host_atom_Å": 1.96, "the_cell's_moment_μB": 1, "moment_on_the_guest_μB": 0.01, "highest_filled_orbital": {"eV": 2.57, "percent_on_the_guest": 7}, "lowest_empty_orbital": {"eV": 5.48, "percent_on_the_guest": 0}}}}}, "structure": {"host": {"relaxed_in": "r²SCAN", "relaxed_by": "our DFT code", "origin_choice": 2, "cell": {"a": 3.56}, "sites": [["C", "8a", 0.125, 0.125, 0.125]], "starting_structure": "a measured one from the Crystallography Open Database"}, "defect_in_r²SCAN": {"supercell_vectors_Å": [[7.119, -7.119, 0.0], [7.119, 0.0, 7.119], [0.0, -7.119, 7.119]], "the_16_nearest_atoms_from_the_guest_by_charge_Å": {"+3, not settled": [["C", -1.0, -0.99, -0.99], ["C", -1.0, 0.99, 0.99], ["C", 0.99, -0.99, 1.01], ["C", 0.99, 1.0, -0.99], ["C", 1.91, 0.01, 0.0], ["C", -0.01, 0.01, -1.91], ["C", -0.01, -1.91, 0.01], ["C", 0.0, 1.91, 0.0], ["C", 0.0, -0.01, 1.92], ["C", -1.92, 0.0, 0.0], ["C", 2.7, -0.9, -0.9], ["C", 0.9, -2.7, -0.9], ["C", 0.9, -0.9, -2.7], ["C", 2.7, 0.91, 0.91], ["C", -0.91, 0.91, -2.7], ["C", 0.9, 2.71, 0.91]], "+2, not settled": [["C", -1.14, 0.55, 1.13], ["C", 1.07, 0.82, -1.08], ["C", -0.92, -1.19, -0.96], ["C", 0.96, -1.19, 0.92], ["C", 0.19, 1.76, -0.2], ["C", -0.04, -0.25, 1.9], ["C", -1.91, -0.25, 0.04], ["C", 1.93, -0.2, -0.05], ["C", 0.05, -0.2, -1.93], ["C", 0.03, -2.08, -0.03], ["C", 0.96, 2.49, 0.83], ["C", -0.84, 2.49, -0.96], ["C", 0.91, 0.68, 2.66], ["C", -2.67, 0.68, -0.91], ["C", 2.73, 0.68, 0.86], ["C", 1.8, 1.56, 1.74]], "0, not settled": [["C", -1.01, -1.08, 0.97], ["C", -1.01, 0.97, -1.08], ["C", 1.04, -1.02, -1.02], ["C", 1.19, 1.02, 1.02], ["C", -0.42, 1.5, 1.5], ["C", 0.0, 1.75, -1.87], ["C", 0.0, -1.87, 1.75], ["C", -1.88, -0.15, 1.76], ["C", -1.88, 1.76, -0.15], ["C", 1.88, 1.76, -0.09], ["C", -1.78, -0.04, -1.87], ["C", 1.88, -0.09, 1.76], ["C", -1.78, -1.87, -0.04], ["C", 0.06, -1.83, -1.83], ["C", 1.84, -0.06, -1.85], ["C", 1.84, -1.85, -0.06]], "-1, not settled": [["C", -1.04, 0.92, -1.11], ["C", -1.04, -1.11, 0.92], ["C", 1.3, 0.88, 0.88], ["C", 0.98, -1.07, -1.07], ["C", -0.59, 1.54, 1.54], ["C", -0.02, 1.7, -1.9], ["C", -0.02, -1.9, 1.7], ["C", 0.68, 1.76, 1.76], ["C", 1.92, -0.13, 1.71], ["C", 1.92, 1.71, -0.13], ["C", -1.92, -0.19, 1.72], ["C", -1.92, 1.72, -0.19], ["C", -1.8, -0.08, -1.9], ["C", -1.8, -1.9, -0.08], ["C", 1.8, -0.12, -1.9], ["C", 1.81, -1.9, -0.12]], "-2, not settled": [["C", 1.41, 0.77, 0.77], ["C", -1.02, -1.21, 0.82], ["C", -1.02, 0.83, -1.21], ["C", 0.97, -1.14, -1.14], ["C", -0.57, 1.37, 1.36], ["C", 0.7, 1.61, 1.61], ["C", -1.9, -0.29, 1.63], ["C", -1.9, 1.63, -0.29], ["C", 0.0, 1.6, -1.99], ["C", 0.0, -1.99, 1.6], ["C", 1.98, 1.61, -0.23], ["C", 1.98, -0.23, 1.61], ["C", -1.78, -0.18, -2.0], ["C", -1.78, -2.0, -0.18], ["C", 1.81, -0.21, -1.98], ["C", 1.82, -1.98, -0.21]]}}}, "notes": {"on all the methods": ["Charges from +3 to −3 were calculated, in a supercell of 128 atoms whose images lie 10.1 Å apart. There, at one mean-value k-point, away from Γ, VASP relaxed 157 defect structures with PBEsol, and then, with r²SCAN, the best at each charge that the defect held. A relaxation stops, often at its first step in the second functional, once it is predicted to gain under 4 meV more in the first or 8 meV in the second (16 after its first step), and that gain is counted. One that runs out of steps may have up to 50 meV left. The size correction (after Kumagai and Oba) uses a static permittivity of 5.8. Of the structures in PBEsol, 128 began from random places, at charges of +3, +2, +1, 0, −1 and −2. An earlier best structure at each such charge was also relaxed further in PBEsol, towards a tolerance of 0.2 meV. Where PBEsol left other forms near the best there, the lowest few were relaxed in r²SCAN too. Last, five in PBEsol began from the best structure of a nearby charge. That stage, with its finds carried to nearby charges, lowered the first supercell's own state by 0.44 eV at 0, 1.23 eV at −1, 1.64 eV at −2 and 1.66 eV at −3. After all that, three more structures were supplied, since other runs of ours suggested a lower state or a further stable charge. At 0, −1 and −2 there were three that we had reached by relaxations, at this charge or others, from a structure that our searches by DFT had found for another guest in this crystal. Each was relaxed in r²SCAN in the first supercell and, if it was sound there, in the larger one, which decides. That lowered r²SCAN's own state by 1.04 eV at 0, 1.16 eV at −1 and 1.64 eV at −2. Each form that we had reached so was also tried in PBEsol at any nearby charge where it seemed promising, and only the best were supplied.", "But for what was supplied, only its likeliest places and some random ones were calculated, so a lower one may have been missed.", "A guest that takes a host atom's site, and leaves that atom between the others, can count as this defect too, but the search often misses such forms. The values aren't compared with those of the two as separate defects, which may cost less.", "At a charge of 0, −1 and −2 it has in effect taken one C's site in the first supercell, so the atom without a site is the host's.", "At a charge of 0, −1 and −2 the larger supercell changed the energy by far more than is usual, so the two cells may have relaxed to different structures, and the energies and levels there are less sure.", "Only the nearest neighbours are listed, so longer bonds may be left out.", "Every value leaves out spin–orbit coupling, which in r²SCAN hardly changes the host's gap.", "The host was relaxed with its symmetry kept. On a coarser k-mesh that both codes took, VASP's gap with the supercell's PAW files differs from our DFT code's in HSE06 by −0.018 eV (−0.3%), and in DD-RSH-CAM by −0.009 eV (−0.2%).", "DD-RSH-CAM's share of exact exchange comes from the electronic permittivity in r²SCAN, and wasn't made self-consistent. Fitted to the screening in the random-phase approximation on r²SCAN's bands, its inverse range is 1.68 Å⁻¹.", "The search can still miss a lower structure. In 91 settled defects of a random sample, twelve further random starting structures at each charge that they held lowered the least energy at some Fermi level by over 0.1 eV in 11, in r²SCAN's first supercell. The median of those falls was 0.4 eV (17% of the gap), and the largest 1.9 eV. Counting unstable charges too, 27 of 424 states fell by over 0.1 eV. This record's search had one more round than was tested there, and how often that still misses a structure wasn't measured.", "At a charge of 0, the search's last stage replaced its earlier state, for a gain of under 0.5 eV. That earlier state could still be the lower in a larger supercell or a hybrid.", "To scale any error here, 0.1 eV is 1.9% of this crystal's gap in HSE06. The tests and other runs of ours that the methods' notes cite mostly used earlier builds of the programs."], "on r²SCAN": ["Aligned by the mean electrostatic potential, HSE06's valence-band top lies 0.60 eV below r²SCAN's, and its conduction-band bottom 0.38 eV above r²SCAN's, whose gap is 4.33 eV with the supercell's settings. Unless it is said below, a deep level stays put while those edges move, so its depth changes by that edge's shift.", "With r²SCAN, VASP also relaxed the states that are stable or nearly so in a larger supercell, of 280 atoms whose images lie 12.8 Å apart, and corrected them likewise. That changed their energies by −0.14 eV at +3, −0.24 eV at +2, −0.29 eV at +1, −0.61 eV at 0, −0.71 eV at −1 and −0.87 eV at −2. The results include those changes, while the structures and the relaxation that follows a capture are the first cell's. Any other charge takes the change of the nearest one that was repeated. Counting from the valence-band top, the first cell alone gave (+3/+2) at 0.77 eV; (+2/0) at 1.55 eV; (0/−1) at 2.55 eV; (−1/−2) at 4.25 eV. Not all of that is settled. A still larger cell might move (+3/+2), (+2/0), (0/−1), (−1/−2) and the formation energy by up to as much again, either way.", "At a charge of +3, it has 10 C at 1.72 to 1.92 Å. At a charge of +2, with one unpaired electron and 73% of the atoms' spin on two C, it has 9 C at 1.69 to 1.94 Å. At a charge of 0, with one unpaired electron and 56% of the atoms' spin on one C, it has 4 C at 1.76 to 1.87 Å, and one C atom has moved 2.2 Å away from it. At a charge of −1, with two unpaired electrons and 63% of the atoms' spin on two C, it has 4 C at 1.77 to 1.81 Å, and one C atom has moved 1.9 Å away from it. At a charge of −2, with one unpaired electron and 60% of the atoms' spin on one C, it has 5 C at 1.78 to 2.01 Å, and one C atom has moved 2.0 Å away from it.", "From its element at 0 K, whatever else that would form, it costs 0.47 eV less.", "At a charge of 0 the defect can capture an electron from the conduction-band bottom, which frees 2.85 eV. The atoms then move, by 1.5 amu^½ Å in mass-weighted distance, and give 1.20 eV to phonons, so the emission peaks at 1.65 eV. By the forces that set off that motion, the phonons' mean energy is 94 meV, and so the Huang–Rhys factor is 13. That makes the band 0.79 eV wide at half its height in the cold, and 0.81 eV at 300 K. The two states' parabolas cross 0.57 eV up, which is the classical barrier to capture without light. Any error in HSE06's gap passes into these energies. Stiff modes rule the phonons' mean energy, so the Huang–Rhys factor is a lower bound. In our tests of an earlier version of this method in GaN, emission peaks were 0.15 to 0.9 eV too low, or 4 to 26% of its gap.", "The closed shell at a charge of +1 came out unstable beside a stable open one, from whose structure it may not have been started. So a lower form or spin of it may have been missed, and its energy and levels aren't settled.", "These numbers aren't settled, and are only for information. The charges that came out stable are +3, +2, 0, −1 and −2. With the Fermi level at the valence-band top, the formation energy came out at 16.02 eV at a charge of +1. Counted from the valence-band top, the runs put the level (+2/0) at 1.36 eV.", "With the Fermi level at the valence-band top, the formation energy is 31.80 eV at a charge of −3. By these runs that charge is never stable, and in a larger cell the defect may not keep it.", "The size correction reaches 4.0 eV in the first supercell, so the energy at a charge of +3 and +2 is less sure. Its structure at a charge of +1 isn't described here, and may differ by bonds that are broken or made. HSE06 often makes so wide a gap too narrow, by a few tenths of an eV or, in the widest, by over 2 eV, so levels may lie further from one edge or both than is given, and one just inside the true gap may be missed. The edges' error also passes into the formation energies of charged states, and of those with a shallow or localised carrier.", "The chemical potentials rest on energies at 0 K in r²SCAN, by our DFT code, of the elements, the host and any competing phases, each relaxed within its symmetry and searched for lower magnetic states in small cells. Those phases were picked from lists of known and predicted crystals by earlier calculations and learned potentials' estimates, so one may have been missed. Unmeasured cells that seem to be only the host with a little of the guest weren't counted."], "on HSE06": ["Our DFT code then relaxed the perfect cell and ten of the defect's structures in HSE06, on the same lattice. The perfect cell's atoms hardly moved. The valence-band top is the perfect cell's highest level, moved by HSE06's step from its k-point to the true top, and the gap of 5.3 eV is HSE06's by our DFT code.", "The study in r²SCAN has these doubts. The closed shell at a charge of +1 came out unstable beside a stable open one, from whose structure it may not have been started. So a lower form or spin of it may have been missed, and its energy and levels aren't settled. The hybrid started only from what was supplied, and from that study's structures, so a level beside a charge of +1 isn't settled here either.", "At each structure's end our DFT code searched for a lower electronic state, with the net spin free. The atoms were held in that search, so it can miss a state that is lower only once they have moved. For the states that count it found none more than 0.03 eV lower.", "Last, this hybrid relaxed the defect straight from each supplied structure. At 0, −1 and −2 that gave the state that counts, whose gain on relaxing is from there.", "With r²SCAN, VASP also relaxed the states that are stable or nearly so in a larger supercell, of 280 atoms whose images lie 12.8 Å apart, and corrected them likewise. That changed their energies by −0.14 eV at +3, −0.24 eV at +2, −0.29 eV at +1, −0.61 eV at 0, −0.71 eV at −1 and −0.87 eV at −2. HSE06 wasn't run in that cell, and its energies at those charges are given the same changes. A still larger cell might move a level by up to as much again, either way. Any other charge takes the change of the nearest one that was repeated.", "As the Fermi level rises through the gap, the defect's charge seems to go from +3 to +2, then 0, then −1, then −2. (+3/+2) lies 0.63 eV above the valence-band top and 4.66 eV below the conduction-band bottom. (+2/0) isn't settled, and came out 1.19 eV above the valence-band top and 4.11 eV below the conduction-band bottom. It takes more than one electron at once (negative U), and there the charge +1 lies 0.39 eV higher. (0/−1) lies 2.47 eV above the valence-band top and 2.83 eV below the conduction-band bottom. (−1/−2) lies 3.97 eV above the valence-band top and 1.32 eV below the conduction-band bottom.", "Counting from the valence-band top, the study from r²SCAN's energies, in the same gap, has (+3/+2) at 0.67 eV; (+2/0) at 1.36 eV; (0/−1) at 2.45 eV; (−1/−2) at 4.09 eV. Not all of that study's levels are settled.", "At a charge of +3, it has 10 C at 1.72 to 1.92 Å. At a charge of +2, with one unpaired electron and 57% of the atoms' spin on two C, it has 9 C at 1.70 to 1.94 Å. At a charge of 0, with one unpaired electron and 43% of the atoms' spin on one C, it has 4 C at 1.77 to 1.89 Å, and one C atom has moved 2.2 Å away from it. At a charge of −1, with two unpaired electrons and 48% of the atoms' spin on two C, it has 4 C at 1.78 to 1.82 Å, and one C atom has moved 1.9 Å away from it. At a charge of −2, with one unpaired electron and 47% of the atoms' spin on one C, it has 5 C at 1.79 to 2.02 Å, and one C atom has moved 2.0 Å away from it.", "The defect's own relaxation in HSE06 gained 0.01 eV at +3, 0.01 eV at +2, 0.02 eV at +1, 0.01 eV at 0, 0.01 eV at −1, 0.01 eV at −2 and 0.04 eV at −3.", "At a charge of 0 the defect can capture an electron from the conduction-band bottom, which frees 2.83 eV. The atoms then move, by 1.5 amu^½ Å in mass-weighted distance, and give 1.28 eV to phonons, so the emission peaks at 1.55 eV. By the forces that set off that motion, the phonons' mean energy is 94 meV, and so the Huang–Rhys factor is 14. That makes the band 0.82 eV wide at half its height in the cold, and 0.84 eV at 300 K. The two states' parabolas cross 0.47 eV up, which is the classical barrier to capture without light. Any error in HSE06's gap passes into these energies. Stiff modes rule the phonons' mean energy, so the Huang–Rhys factor is a lower bound. This hybrid's light, as it's calculated here, wasn't checked against measurement.", "HSE06 often makes so wide a gap too narrow, by a few tenths of an eV or, in the widest, by over 2 eV, so levels may lie further from one edge or both than is given, and one just inside the true gap may be missed."], "on DD-RSH-CAM": ["Our DFT code then relaxed the perfect cell and ten of the defect's structures in DD-RSH-CAM, on the same lattice. The perfect cell's atoms hardly moved. The valence-band top is the perfect cell's highest level, moved by DD-RSH-CAM's step from its k-point to the true top, and the gap of 5.6 eV is DD-RSH-CAM's by our DFT code. DD-RSH-CAM's share of exact exchange falls from 100% at short range to 17% at long range, which is the inverse of the crystal's electronic permittivity, and is half way between at 0.3 Å.", "The study in r²SCAN has these doubts. The closed shell at a charge of +1 came out unstable beside a stable open one, from whose structure it may not have been started. So a lower form or spin of it may have been missed, and its energy and levels aren't settled. The hybrid started only from what was supplied, and from that study's structures, so a level beside a charge of +1 isn't settled here either.", "At each structure's end our DFT code searched for a lower electronic state, with the net spin free. The atoms were held in that search, so it can miss a state that is lower only once they have moved. For the states that count it found none more than 0.03 eV lower.", "Last, this hybrid relaxed the defect straight from each supplied structure. At 0, −1 and −2 that gave the state that counts, whose gain on relaxing is from there.", "With r²SCAN, VASP also relaxed the states that are stable or nearly so in a larger supercell, of 280 atoms whose images lie 12.8 Å apart, and corrected them likewise. That changed their energies by −0.14 eV at +3, −0.24 eV at +2, −0.29 eV at +1, −0.61 eV at 0, −0.71 eV at −1 and −0.87 eV at −2. DD-RSH-CAM wasn't run in that cell, and its energies at those charges are given the same changes. A still larger cell might move a level by up to as much again, either way. Any other charge takes the change of the nearest one that was repeated.", "As the Fermi level rises through the gap, the defect's charge seems to go from +3 to +2, then 0, then −1, then −2. (+3/+2) lies 0.85 eV above the valence-band top and 4.70 eV below the conduction-band bottom. (+2/0) isn't settled, and came out 1.39 eV above the valence-band top and 4.17 eV below the conduction-band bottom. It takes more than one electron at once (negative U), and there the charge +1 lies 0.43 eV higher. (0/−1) lies 2.62 eV above the valence-band top and 2.94 eV below the conduction-band bottom. (−1/−2) lies 4.14 eV above the valence-band top and 1.41 eV below the conduction-band bottom.", "Counting from the valence-band top, the study from r²SCAN's energies, in HSE06's gap of 5.3 eV, has (+3/+2) at 0.67 eV; (+2/0) at 1.36 eV; (0/−1) at 2.45 eV; (−1/−2) at 4.09 eV. That puts (+3/+2) 4.63 eV, (+2/0) 3.93 eV, (0/−1) 2.85 eV and (−1/−2) 1.21 eV below HSE06's conduction-band bottom. Not all of that study's levels are settled.", "At a charge of +3, it has 10 C at 1.71 to 1.92 Å. At a charge of +2, with one unpaired electron and 58% of the atoms' spin on two C, it has 9 C at 1.70 to 1.94 Å. At a charge of 0, with one unpaired electron and 43% of the atoms' spin on one C, it has 4 C at 1.77 to 1.89 Å, and one C atom has moved 2.3 Å away from it. At a charge of −1, with two unpaired electrons and 48% of the atoms' spin on two C, it has 4 C at 1.78 to 1.82 Å, and one C atom has moved 1.9 Å away from it. At a charge of −2, with one unpaired electron and 47% of the atoms' spin on one C, it has 5 C at 1.79 to 2.02 Å, and one C atom has moved 2.0 Å away from it.", "The defect's own relaxation in DD-RSH-CAM gained 0.01 eV at +3, 0.01 eV at +2, 0.02 eV at +1, 0.01 eV at 0, 0.01 eV at −1, 0.00 eV at −2 and 0.03 eV at −3.", "At a charge of 0 the defect can capture an electron from the conduction-band bottom, which frees 2.94 eV. The atoms then move, by 1.5 amu^½ Å in mass-weighted distance, and give 1.28 eV to phonons, so the emission peaks at 1.66 eV. By the forces that set off that motion, the phonons' mean energy is 95 meV, and so the Huang–Rhys factor is 14. That makes the band 0.82 eV wide at half its height in the cold, and 0.84 eV at 300 K. The two states' parabolas cross 0.54 eV up, which is the classical barrier to capture without light. Any error in DD-RSH-CAM's gap passes into these energies. Stiff modes rule the phonons' mean energy, so the Huang–Rhys factor is a lower bound. This hybrid's light, as it's calculated here, wasn't checked against measurement."]}, "run_times": ["HSE06 single point, with a search for lower states, in our DFT code (128 atoms): 14 s on one H200.", "HSE06 relaxation, with a search for lower states, in our DFT code, 4 runs (128 to 129 atoms): 9 to 37 s each on one H200.", "HSE06 band edges of the host in our DFT code (2 atoms): 4 s on 16 vCPUs (AMD EPYC).", "HSE06 relaxation, with a search for lower states, in our DFT code, 4 runs (129 atoms): 210 to 1,823 s each on 8 vCPUs (AMD EPYC, Intel Xeon).", "DD-RSH-CAM single point, with a search for lower states, in our DFT code (128 atoms): 24 s on one H200.", "DD-RSH-CAM relaxation, with a search for lower states, in our DFT code, 4 runs (128 to 129 atoms): 16 to 41 s each on one H200.", "DD-RSH-CAM band edges of the host in our DFT code (2 atoms): 6 s on 16 vCPUs (AMD EPYC).", "DD-RSH-CAM relaxation, with a search for lower states, in our DFT code, 4 runs (129 atoms): 257 to 1,847 s each on 8 vCPUs (AMD EPYC, Intel Xeon).", "HSE06 relaxation, with a search for lower states, in our DFT code, 4 runs (129 atoms): 14 to 22 s each on one H100.", "HSE06 single point, with a search for lower states, in our DFT code (129 atoms): 12 s on one H100.", "DD-RSH-CAM relaxation, with a search for lower states, in our DFT code, 4 runs (129 atoms): 18 to 49 s each on one H100.", "DD-RSH-CAM single point, with a search for lower states, in our DFT code (129 atoms): 15 s on one H100.", "HSE06 single point of a reference in our DFT code (1 atoms): 7 s on 8 vCPUs (AMD EPYC).", "r²SCAN single point, with a search for lower states, in our DFT code, 6 runs (128 to 129 atoms): 31 to 94 s each on 8 vCPUs (AMD EPYC, AMD EPYC 9755, Intel Xeon).", "r²SCAN single point of a reference in our DFT code (1 atoms): 2 s on 8 vCPUs (AMD EPYC).", "G₀W₀ of the host in our DFT code (2 atoms): 8 s on 16 vCPUs (AMD EPYC).", "G₀W₀ of a doped supercell in our DFT code, 2 runs (129 atoms): 56 to 153 s each on 16 vCPUs (AMD EPYC, Intel Xeon)."]}